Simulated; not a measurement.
{"formula": "Ir2Pt", "space_group": "Immm", "property": "optical response and colour of a metal", "method": {"name": "r²SCAN", "program": "dft", "known_error": "In our tests on 21 metals, its reflectance near 633 nm missed the measured one by 4 percentage points in the median, but by 19 to 28 in copper, TiN and AuAl₂, and in an earlier test by 38 in VN."}, "notes": ["The spectrum is that of independent particles, without local fields or spin–orbit coupling. The free electrons' damping isn't calculated, but taken as 0.1 eV. The transitions between bands are smeared by 0.1 eV, and their lifetimes, which would smooth peaks and dips, are left out.", "A reflectance is a flat surface's at normal incidence, and the colour is that of its mirror reflection in daylight. They and ε are means over polarisations. The film is free-standing and has that mean ε, and the sunlight is AM1.5G. The sphere is far smaller than the wavelength, and a value for a range is a mean over photon energy.", "The lowest plasmon is taken as the first energy at which ε₁ rises through zero with an ε₂ under 2, or under 5 if that zero is sharp."], "values": {"unscreened_plasma_energy_of_free_electrons_eV": 8.07, "least_unscreened_plasma_energy_over_polarisations_eV": 7.72, "polarisation_of_plasmon_and_onset": "none, as they are those of the mean ε", "lowest_plasmon_eV": null, "interband_onset_eV": null, "reflectance_percent": {"450 nm": 75, "550 nm": 75, "633 nm": 76, "650 nm": 76}, "permittivity_at_633_nm": {"ε1": -24, "ε2": 35}, "interband_ε2": {"0.5 eV": 185, "0.75 eV": 102, "1 eV": 63, "1.25 eV": 47, "1.5 eV": 40, "2 eV": 33, "3 eV": 16, "5 eV": 5.1}, "plasmonic_quality_−ε1/ε2_at_633_nm": 0.7, "colour_CIELAB": {"L*": 89, "a*": 0, "b*": 0, "C*": 0}, "sunlight_absorbed_by_an_opaque_piece_percent": 20, "daylight_through_a_10_nm_film_percent": 10, "width_of_hyperbolic_range_eV": 0.0, "absorption_of_a_small_sphere_in_water_um2_per_um3": {"400 to 700 nm": 7.5, "700 to 1350 nm": 1.8}, "mean_interband_ε2_from_800_to_2500_nm": 78}, "structure": {"cell": {"a": 2.753, "b": 3.861, "c": 8.214}, "sites": [["Ir", "4i", 0, 0, 0.3303], ["Pt", "2a", 0, 0, 0]], "relaxed_in": "r²SCAN", "starting_structure": "a calculated one from the Alexandria database"}, "ground_state": {"method": "r²SCAN", "program": "dft", "energy_above_hull_meV_per_atom": 74, "magnetic_order": "none"}, "notes_on_the_results": {"notes": ["The free electrons' plasma energy is 8.07 eV (8.3 along a, 8.1 along b and 7.7 along c). The mean ε₁ first rises through zero at 7.47 eV, but with an ε₂ of 3.0 that is too damped to count as a plasmon. With such a loss a zero counts only if its width is under a fifth of its energy, and this one's width is 2.57 eV. The mean ε has no plasmon up to 24 eV.", "The mean ε₂ of the transitions between bands is already over 1 at 0.3 eV, the lowest energy that is looked at, so no onset is given.", "At 633 nm, depending on the polarisation, it reflects 74% along a, 76% along b and 77% along c, a contrast of 2 points by the unrounded values.", "The absorption of a small sphere of it in water has no strong, clear peak between 0.5 and 5 eV, but rises to 66 μm² per μm³ by 5 eV. The sphere's plasmon needs ε₁ near −3.5 and a small ε₂."]}, "run_times": {"this_property": ["r²SCAN single point with independent-particle optics (3 atoms, 1,536 k-points, 768-point k-mesh for the optics, 59 bands, k·p interpolation between the k-points): 74 s on 4 vCPUs (Intel Xeon)."]}}